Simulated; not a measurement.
{"formula": "LaMg2H7", "space_group": "P4_12_12", "property": "Pockels effect", "method": {"name": "r²SCAN perturbation theory for χ⁽²⁾, the Raman tensors, the Born charges and the vibrations at Γ, in a clamped cell at 0 K and at low optical frequency", "program": "The DFT code, with our own scripts for combining those by Veithen, Gonze and Ghosez's formula", "known_error": "In our tests on ten bulk crystals with gaps over 1.5 eV in r²SCAN, a main entry was typically 16% from the measured one and 0.6 to 1.3 times it, but three or four times off against films of AlN and GaN, and other entries were rougher."}, "notes": ["r is in Voigt's notation, with x, y and z along a, b and c. Symmetry gives the entries that aren't listed, and all change sign in the inverted crystal.", "Each largest value is over all polarisations of the light and directions of the field. The field's sense, which isn't given, is the one that makes r positive, and its parts' signs follow that.", "A field E changes the refractive index n by −n³rE/2.", "The remaining notes are on the crystal's structure and ground state.", "The gap in r²SCAN is typically 20 to 30% too narrow, by our tests."], "structure": {"cell": {"a": 6.334, "c": 9.542}, "sites": [["La", "4a", 0.2285, 0.2285, 0], ["Mg", "8b", 0.023, 0.7375, 0.8993], ["H", "4a", 0.7404, 0.7404, 0], ["H", "8b", 0.0337, 0.9684, 0.3793], ["H", "8b", 0.0635, 0.434, 0.8229], ["H", "8b", 0.1655, 0.699, 0.5059]], "relaxed_in": "r²SCAN", "starting_structure": "a calculated one from the Materials Project"}, "values": {"largest_r_pm_per_V": 0.27, "largest_n3r_pm_per_V": 3.52, "largest_n3r_over_the_permittivity_along_the_field_pm_per_V": 0.23, "of_the_largest_r": {"light_polarised": "at θ = 43° from z, at any φ", "field": "at θ = 90° from z and at the light's φ plus 90°", "electrons_part_pm_per_V": 0.0, "ions_part_pm_per_V": 0.27, "clamped_permittivity_along_the_field": 15.5, "vibrations_that_give_most": [{"frequency_cm-1": 538, "part_pm_per_V": 0.21, "kinetic_energy": "98% on H"}, {"frequency_cm-1": 599, "part_pm_per_V": 0.17, "kinetic_energy": "98% on H"}, {"frequency_cm-1": 776, "part_pm_per_V": 0.13, "kinetic_energy": "99% on H"}]}, "r_pm_per_V": {"r41": 0.27}, "electrons_parts_pm_per_V": {"r41": 0.0}, "ions_parts_pm_per_V": {"r41": 0.27}, "refractive_indices_for_light_polarised": {"across c": 2.329, "along c": 2.362}}, "ground_state": {"method": "r²SCAN", "program": "dft", "energy_above_hull_meV_per_atom": 0, "magnetic_order": "none"}, "notes_on_the_results": {"notes": ["The electrons' response keeps r²SCAN's own gap, which is about 3.1 eV on its k-mesh, though a mesh can miss the band edges. The cell is clamped, as above its acoustic resonances, so the part that a piezoelectric strain adds is left out.", "An assumed error of 0.06 eV/Å² in the force constants could change the largest r by about 0.04 pm/V.", "The product n³r is largest for about the same light and field as r.", "The ratio of n³r to the clamped permittivity along the field is largest for about the same light and field as r."]}, "run_times": {"this_property": ["r²SCAN DFPT Raman tensors and χ⁽²⁾ with their ground state (40 atoms, 18 k-points, 100-point k-mesh for the density and further k-points of its own for the field's response): 1.7 min on 16 vCPUs (AMD EPYC).", "r²SCAN DFPT Γ-point phonons, permittivity and Born charges with their ground state (40 atoms, 36 k-points, further k-points of its own for the field's response): 85 s on 16 vCPUs (AMD EPYC).", "Together these used 49 vCPU-minutes."]}}